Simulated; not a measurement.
{"material": "amorphous SiO₂/largely crystalline HfO₂ with an oxide layer of 50% Nb and 50% Y", "family": "dipole layers between amorphous silica and largely crystalline hafnia", "design": {"dopant": "Nb", "codopant": "Y", "share": 50}, "added_cations_1e14_per_cm2": {"Nb": 3.63, "Y": 3.63}, "method": "Learned potentials made this structure. NEP89 quenched the two films, and PET-MAD relaxed them, and then, with every mass set to 25 u, melted the middle of the stack at 5000 K, held it at 3200 K for 4.5 ps, cooled it to 1400 K in 9 ps and then to 100 K, and relaxed it. r²SCAN at 500 eV (PAW, Γ point, dipole correction) then relaxed it for up to 12 steps, towards 0.12 eV/Å. Atoms tagged 0 stayed where the potentials put them, and those tagged 2 moved as one body. The undoped stacks' and crystalline oxides' values were calculated beforehand in the DFT code, with the same PAW files. A threshold shift is the vacuum step of a blank, which is the same stack with a layer of HfO₂, less this stack's.", "check_against_measurements": "This method missed its check: for six elements, differences between mean shifts were 0.32 V off, where 0.25 was allowed and predicting no change gives 0.44. That supports a large change's direction, and not its size. The other quantities are unchecked. No measured shift was compared for Nb. Measured with Y alone, in other stacks: −0.14 V for 0.1 nm of its oxide, and −0.22 V for 0.7 nm (Zheng et al., IEEE Transactions on Electron Devices, 2022).", "limits": "There is no silicon channel, gate metal or fixed charge, and the layer was put at the interface by hand. The potentials have no explicit long-range electrostatics. PET-MAD's energies favour large dipoles more than r²SCAN's do, so it probably exaggerates differences between layers. The slab's free faces can set its gap. The melt's height is fixed by an assumed volume for each oxide, which the added thickness mostly repeats.", "note": "This is one small glass. Its step scatters from glass to glass by 0.6 to 1.2 V, depending on the layer, so only the mean of many is a prediction. A state's shares are as the DFT code divides it among the atoms, and another division would give other shares.", "zero_of_the_shifts": "The blank only adds HfO₂ to HfO₂, which should shift nothing, yet its vacuum step lies 0.26 ± 0.05 V from that of the stack with no layer, for an unknown cause. So the zero of these shifts is unsure by about that much, and those from the blank were mostly more negative than the measured ones. This layer's mean shift is negative from the blank and positive from the stack with no layer, so the calculation doesn't show which way it moves a threshold.", "threshold_shift_of_all_cells_V": {"mean": -0.158, "standard_error": 0.061, "cells": 126, "mean_from_the_stack_with_no_layer": 0.104}, "r2SCAN": {"vacuum_step_hafnia_less_silica_eV": -1.409, "slab_gap_eV": 3.096, "highest_filled_state_shares": {"Si": 0.0, "O": 0.95, "Hf": 0.04, "Nb": 0.0, "Y": 0.0}, "lowest_empty_state_shares": {"Si": 0.01, "O": 0.33, "Hf": 0.01, "Nb": 0.65, "Y": 0.01}, "threshold_shift_V": -0.895, "largest_force_left_eV_per_angstrom": 0.111, "dopants": {"Nb": {"effective_coordination_number": 4.27, "oxygen_bond_angstrom": 1.892, "share_of_its_oxygens_on_Si": 0.29, "share_of_its_oxygens_on_Hf": 0.47}, "Y": {"effective_coordination_number": 5.46, "oxygen_bond_angstrom": 2.262, "share_of_its_oxygens_on_Si": 0.35, "share_of_its_oxygens_on_Hf": 0.6}}, "Si_O_Si_bridges": 43, "oxygens_on_one_Si": 10, "O_O_bonds": 0}, "structure_from_the_learned_potentials": {"cell_angstrom": [10.5, 10.5, 29.0], "elements": "Si O Si Si Si O O Si O O Si O O O O O Si O Si O O O O Si O Si Si O O O O Si O O O Si Si Si O O O Si Si Si Si O Si O O O O O O Si O O Si O O O O O O O O O Si O O Si O O Hf Hf O O O O Hf O Hf O O O O O O O Hf O O O O Hf Hf O O O Hf Hf O O Hf Hf O O O Hf O O O O O O O Hf Hf O Hf O O O O O O O O Hf O Hf O Hf Hf O O Hf O Hf O Hf O Hf Hf O Nb O Y O Y O O O O O O Y O O Nb Nb Y Nb O O O O O O", "tags": "000101000001100001110101011000110100001110110110101011000011010011101011212221211122111211212222122122212211221122212211112211121211211221221111111111111111111111111111", "positions_angstrom": [[4.517, 4.554, 6.002], [3.075, 4.313, 6.695], [4.161, 9.939, 6.019], [6.419, 8.414, 11.55], [8.043, 7.101, 6.084], [4.214, 0.772, 10.06], [4.951, 3.144, 5.345], [3.866, 0.668, 8.5], [1.1, 3.578, 8.362], [8.564, 9.489, 8.45], [5.426, 1.963, 6.362], [9.705, 9.724, 10.877], [10.38, 2.325, 12.075], [9.339, 2.092, 8.09], [1.422, 2.11, 6.254], [8.844, 5.83, 5.488], [1.598, 0.598, 6.835], [9.29, 9.244, 14.991], [4.006, 1.438, 11.544], [7.444, 8.164, 10.356], [9.036, 8.365, 6.146], [3.462, 5.446, 10.982], [6.899, 2.22, 6.928], [0.129, 9.274, 14.028], [2.257, 0.732, 8.314], [4.942, 6.09, 10.892], [8.873, 8.738, 9.847], [7.51, 6.721, 7.582], [4.508, 1.939, 7.716], [8.569, 0.456, 6.193], [4.927, 7.75, 11.16], [0.248, 8.458, 11.271], [5.689, 4.797, 7.108], [2.838, 4.404, 13.455], [2.621, 10.382, 5.799], [6.006, 6.187, 7.881], [9.541, 4.578, 6.203], [8.461, 1.982, 6.709], [5.7, 5.544, 12.233], [5.669, 5.926, 9.461], [9.983, 7.524, 10.11], [9.264, 9.726, 6.983], [2.666, 4.288, 11.812], [6.45, 0.693, 12.726], [1.624, 3.633, 6.809], [3.381, 0.36, 12.536], [9.513, 1.459, 13.102], [5.227, 0.574, 5.547], [10.457, 8.132, 12.873], [0.638, 4.596, 5.944], [1.1, 4.599, 11.596], [5.017, 7.252, 7.16], [10.479, 0.225, 13.366], [5.8, 6.552, 13.555], [9.304, 4.631, 7.837], [4.519, 5.859, 5.011], [5.155, 7.275, 5.534], [0.322, 10.137, 7.028], [1.82, 8.537, 11.148], [5.476, 1.866, 12.176], [6.736, 7.377, 5.15], [9.24, 4.487, 12.919], [4.384, 8.617, 5.112], [4.37, 9.854, 7.658], [1.715, 9.227, 14.514], [9.558, 3.807, 10.217], [10.153, 3.88, 11.711], [8.979, 3.137, 5.687], [4.368, 7.25, 13.971], [10.008, 3.449, 8.722], [3.154, 2.823, 11.371], [9.359, 2.297, 14.504], [3.815, 2.86, 22.469], [2.045, 6.474, 19.843], [9.058, 1.45, 21.984], [3.817, 1.488, 23.944], [2.068, 3.978, 22.167], [7.041, 8.78, 16.461], [0.316, 2.864, 22.464], [7.396, 2.614, 20.187], [5.588, 1.263, 19.853], [0.301, 5.288, 20.247], [5.564, 1.45, 21.983], [3.813, 6.748, 23.914], [2.058, 2.588, 18.305], [0.237, 7.778, 20.158], [2.436, 10.408, 18.102], [2.07, 9.235, 22.155], [5.567, 6.384, 19.857], [4.256, 1.107, 16.107], [7.316, 4.309, 23.988], [0.464, 4.318, 15.585], [3.812, 4.306, 23.989], [0.319, 8.118, 22.435], [5.564, 5.456, 23.553], [9.064, 3.975, 22.172], [6.047, 0.075, 14.168], [3.822, 9.544, 23.973], [9.069, 0.194, 23.561], [2.467, 0.077, 16.012], [5.564, 3.976, 22.177], [0.318, 4.308, 23.982], [7.318, 8.115, 22.44], [3.787, 3.868, 18.527], [0.315, 6.748, 23.907], [5.561, 6.703, 21.961], [3.798, 2.626, 20.279], [9.069, 6.395, 19.842], [5.573, 9.233, 22.158], [2.068, 6.708, 21.957], [0.561, 0.152, 16.52], [8.026, 3.812, 16.232], [7.313, 1.49, 23.945], [0.32, 9.546, 23.973], [0.318, 1.489, 23.934], [9.094, 1.11, 19.875], [3.82, 8.116, 22.437], [7.313, 6.748, 23.916], [7.316, 3.854, 18.448], [3.865, 7.818, 20.357], [8.532, 7.498, 18.13], [7.274, 5.256, 19.963], [9.06, 6.705, 21.958], [7.322, 9.545, 23.979], [5.535, 2.665, 18.385], [3.85, 5.289, 19.983], [4.053, 9.049, 16.402], [2.067, 5.456, 23.546], [0.407, 0.146, 19.941], [7.313, 2.862, 22.47], [0.33, 2.603, 20.361], [7.236, 9.076, 18.665], [9.065, 5.456, 23.548], [1.961, 5.06, 18.363], [7.293, 7.819, 20.31], [5.571, 0.194, 23.562], [2.072, 1.452, 21.982], [0.357, 3.875, 18.805], [9.068, 9.233, 22.156], [2.071, 0.194, 23.559], [7.294, 0.072, 20.117], [2.139, 1.225, 19.831], [3.885, 9.074, 18.696], [5.479, 7.714, 18.329], [5.72, 10.493, 16.058], [8.926, 10.171, 18.23], [4.841, 6.702, 16.329], [3.521, 4.447, 16.333], [0.499, 9.134, 18.312], [2.332, 7.777, 18.336], [3.866, 0.077, 20.134], [5.581, 10.306, 18.259], [5.576, 5.149, 18.022], [0.051, 7.73, 16.629], [2.107, 1.999, 15.101], [9.175, 1.127, 16.435], [7.037, 1.131, 16.518], [8.894, 6.218, 15.08], [8.829, 7.74, 16.156], [2.274, 3.776, 15.144], [3.188, 8.782, 12.729], [9.155, 4.343, 14.912], [7.998, 1.13, 12.65], [6.267, 5.92, 14.946], [9.25, 2.388, 18.261], [6.816, 7.729, 12.966], [6.181, 9.977, 11.686], [9.163, 4.934, 18.354]]}, "structure_after_r2SCAN": {"cell_angstrom": [10.5, 10.5, 29.0], "elements": "Si O Si Si Si O O Si O O Si O O O O O Si O Si O O O O Si O Si Si O O O O Si O O O Si Si Si O O O Si Si Si Si O Si O O O O O O Si O O Si O O O O O O O O O Si O O Si O O Hf Hf O O O O Hf O Hf O O O O O O O Hf O O O O Hf Hf O O O Hf Hf O O Hf Hf O O O Hf O O O O O O O Hf Hf O Hf O O O O O O O O Hf O Hf O Hf Hf O O Hf O Hf O Hf O Hf Hf O Nb O Y O Y O O O O O O Y O O Nb Nb Y Nb O O O O O O", "tags": "000101000001100001110101011000110100001110110110101011000011010011101011212221211122111211212222122122212211221122212211112211121211211221221111111111111111111111111111", "positions_angstrom": [[4.517, 4.554, 6.002], [3.075, 4.313, 6.695], [4.161, 9.939, 6.019], [6.743, 8.371, 11.465], [8.043, 7.101, 6.084], [4.282, 0.756, 10.044], [4.951, 3.144, 5.345], [3.866, 0.668, 8.5], [1.1, 3.578, 8.362], [8.564, 9.489, 8.45], [5.426, 1.963, 6.362], [9.907, 9.69, 10.775], [10.709, 2.268, 11.88], [9.339, 2.092, 8.09], [1.422, 2.11, 6.254], [8.844, 5.83, 5.488], [1.598, 0.598, 6.835], [9.7, 9.097, 14.712], [4.278, 1.399, 11.547], [7.785, 7.916, 10.348], [9.036, 8.365, 6.146], [3.691, 5.478, 11.115], [6.899, 2.22, 6.928], [0.551, 9.19, 13.801], [2.257, 0.732, 8.314], [5.178, 6.072, 10.921], [9.085, 8.682, 9.757], [7.51, 6.721, 7.582], [4.508, 1.939, 7.716], [8.569, 0.456, 6.193], [5.218, 7.748, 11.11], [0.615, 8.53, 10.977], [5.689, 4.797, 7.108], [2.867, 4.419, 13.476], [2.621, 10.382, 5.799], [6.006, 6.187, 7.881], [9.541, 4.578, 6.203], [8.461, 1.982, 6.709], [6.038, 5.548, 12.194], [5.759, 5.869, 9.448], [10.338, 7.598, 9.821], [9.264, 9.726, 6.983], [2.864, 4.268, 11.827], [6.831, 0.64, 12.534], [1.624, 3.633, 6.809], [3.764, 0.273, 12.564], [9.91, 1.393, 12.952], [5.227, 0.574, 5.547], [11.007, 8.082, 12.586], [0.638, 4.596, 5.944], [1.338, 4.55, 11.401], [5.017, 7.252, 7.16], [10.886, 0.152, 13.16], [6.099, 6.58, 13.502], [9.304, 4.631, 7.837], [4.519, 5.859, 5.011], [5.155, 7.275, 5.534], [0.322, 10.137, 7.028], [2.164, 8.75, 10.771], [5.814, 1.792, 12.016], [6.736, 7.377, 5.15], [9.59, 4.403, 12.897], [4.384, 8.617, 5.112], [4.37, 9.854, 7.658], [2.113, 9.132, 14.332], [9.606, 3.822, 10.225], [10.404, 3.832, 11.62], [8.979, 3.137, 5.687], [4.616, 7.189, 13.847], [10.008, 3.449, 8.722], [3.444, 2.811, 11.483], [9.861, 2.214, 14.374], [4.286, 2.807, 22.255], [2.508, 6.415, 19.634], [9.529, 1.396, 21.77], [4.288, 1.435, 23.729], [2.539, 3.925, 21.953], [7.555, 8.768, 16.301], [0.787, 2.811, 22.25], [7.864, 2.56, 19.984], [6.049, 1.199, 19.649], [0.758, 5.233, 19.986], [6.034, 1.397, 21.769], [4.284, 6.695, 23.7], [2.524, 2.533, 18.046], [0.718, 7.724, 19.96], [2.875, 10.349, 17.895], [2.541, 9.182, 21.941], [6.025, 6.34, 19.659], [4.7, 1.019, 15.893], [7.786, 4.256, 23.774], [0.789, 4.107, 15.794], [4.283, 4.253, 23.775], [0.789, 8.065, 22.221], [6.034, 5.403, 23.339], [9.535, 3.922, 21.958], [6.427, -0.036, 13.944], [4.292, 9.491, 23.759], [9.539, 0.141, 23.347], [2.907, -0.018, 15.807], [6.034, 3.923, 21.963], [0.788, 4.255, 23.768], [7.789, 8.062, 22.225], [4.265, 3.821, 18.358], [0.786, 6.695, 23.693], [6.032, 6.65, 21.747], [4.252, 2.575, 20.065], [9.525, 6.333, 19.636], [6.044, 9.18, 21.944], [2.538, 6.655, 21.743], [0.994, 0.006, 16.301], [8.316, 3.705, 16.062], [7.784, 1.437, 23.731], [0.79, 9.493, 23.759], [0.788, 1.436, 23.72], [9.564, 1.064, 19.67], [4.29, 8.063, 22.223], [7.784, 6.695, 23.702], [7.75, 3.802, 18.272], [4.327, 7.779, 20.144], [9.047, 7.487, 17.962], [7.732, 5.209, 19.777], [9.53, 6.652, 21.744], [7.793, 9.492, 23.764], [6.001, 2.594, 18.186], [4.304, 5.244, 19.814], [4.5, 8.98, 16.215], [2.538, 5.403, 23.332], [0.876, 0.093, 19.728], [7.784, 2.809, 22.256], [0.805, 2.567, 20.114], [7.699, 9.029, 18.469], [9.536, 5.403, 23.334], [2.448, 5.01, 18.154], [7.747, 7.767, 20.102], [6.041, 0.141, 23.348], [2.542, 1.399, 21.768], [0.808, 3.834, 18.527], [9.539, 9.18, 21.942], [2.542, 0.141, 23.345], [7.754, 0.022, 19.92], [2.587, 1.186, 19.605], [4.344, 9.04, 18.502], [5.931, 7.665, 18.12], [6.167, 10.418, 15.842], [9.395, 10.131, 18.062], [5.067, 6.64, 16.212], [3.997, 4.356, 16.171], [0.939, 9.048, 18.115], [2.815, 7.699, 18.104], [4.318, 0.035, 19.932], [6.037, 10.257, 18.061], [6.002, 5.09, 17.875], [0.492, 7.654, 16.392], [2.51, 1.912, 14.979], [9.639, 1.028, 16.272], [7.5, 1.041, 16.266], [9.312, 6.083, 14.958], [9.26, 7.66, 15.964], [2.595, 3.679, 15.18], [3.429, 8.689, 12.493], [9.556, 4.216, 14.868], [8.364, 1.136, 12.564], [6.607, 6.008, 14.902], [9.7, 2.334, 18.046], [7.08, 7.78, 12.929], [6.666, 9.96, 11.427], [9.585, 4.888, 18.134]]}, "run_times": ["melt and quench of 2 cells with the learned potential PET-MAD, 64 runs (168 atoms): 2,430 to 6,181 s each on 4 vCPUs (AMD EPYC, Intel Xeon).", "r²SCAN relaxation, 128 runs (168 atoms): 105 to 1,023 s each on 16 vCPUs (AMD EPYC, Intel Xeon).", "HSE06 single point, 4 runs (168 atoms): 433 to 1,474 s each on 16 vCPUs (AMD EPYC, Intel Xeon)."]}